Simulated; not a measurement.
{"step": "TaF5* → TaF4* + F*", "covered_by": "N(CH3)2*, 6 in the cell, or 3.9 a nm²", "face": "TaSi₂(10-12)", "about": "Part of a network of reactions for the thermal atomic layer deposition of TaSi2 on itself. The slab was cut from the crystal at rev-vdW-DF2's lattice (a = 4.800, c = 6.586 Å), and is 7.6 Å thick, with its lowest 52% of atoms held and Si outermost. In rev-vdW-DF2 it had the lowest surface energy of 24 endings of 6 low-index faces that aren't polar, each in its smallest cell, at chemical potentials midway between those of the film's equilibria with its two neighbouring solids. In rev-vdW-DF2's tests of this slab with Cl, CO and an adatom, a finer k-mesh than the energies' moved an energy of adsorption by up to 0.009 eV (0.6%), a wider cell (where the site was the same) by 0.01 eV (0.7%), and more held layers by 0.06 eV (3.8%), where the percentages are of those energies' mean size.", "method": "Plane-wave PAW DFT in our DFT code. rev-vdW-DF2 made the structures and vibrations, from starts that learned potentials proposed, and r²SCAN+rVV10, optB88-vdW and RPBE are single points on those structures. optB88-vdW is close kin to rev-vdW-DF2, so their agreement shows little. RPBE has no dispersion, so it binds large fragments too weakly, to the slab and to each other. A star marks what is adsorbed. Energies are electronic, with no zero-point energy unless they say so. PET-MAD ran with D3 dispersion. The slab is Ta27Si60, with its lowest 45 atoms held, in a cell of 1.53 nm² by 25 Å, with a dipole correction. Its k-mesh is 2×2 shifted for structures and 3×3 shifted for energies, which are extrapolated from a Gaussian smearing of 0.2 eV. Each energy had a search for lower electronic states. rev-vdW-DF2's also tested for a magnet, and the other methods have spin only where it found one. In a bond or a structure the slab's atoms are marked (s) and the layer's (l), and z is from the slab's highest atom under the layer alone. Atoms count as bonded within 1.22 times the sum of their covalent radii plus 0.1 Å, and hollows of different stacking aren't told apart. Wavenumbers are with the slab held still, so by the reduced mass the stretch of a bond to one of its atoms is too low, by up to about half where that atom is much the lighter. The layer is held still too, so the stretch of a heavy atom's bond to one of its light atoms can be several times too low. The layer's copies are spectators, and whatever the equation names is added to them. Every structure has that same count, which stay whole on the slab but are arranged anew, and its energy is taken against the layer alone, as its own search arranged it, which needn't be the lowest way. What is added can squeeze the spectators into the rest of a small cell, which can cost more than on a wide face at this coverage. Only a metal atom that is added, bare or in a complex, may bond to spectators, and not if one of its ligands is their like. Any other bond to one counts as another species, and so as another step. Whether such a layer would form, or last at a process's temperature, isn't tested here. Each reactant and product is at its lowest found, in a cell of its own with the whole layer. But TaF5* was sought by landing the free molecule, so a lower form may lie behind a barrier. A path may pass through such a form, and the values still count from the given one.", "the_layer_alone_in_rev-vdW-DF2": {"copies_by_their_bonds": {"N to 1 Si and 1 Ta": 3, "N to 1 Si": 3}}, "search": "The learned potential PET-MAD began 18 scans and 40 guesses with the bonds half made, tried tops in 64 further arrangements of the spectators, and refined the lowest. DFT tried 3 of its lowest paths, and a lower one may exist. Moves between sites, of the spectators too, are taken to be faster than the step.", "known_errors": ["Against 15 barriers of small molecules on Ru, Rh, Ir and NiAl, derived from measurements (three are those of functionals that match molecular beams, one of them RPBE), the mean absolute error was 0.41 eV (46% of the mean size) in rev-vdW-DF2, 0.50 (55%) in r²SCAN+rVV10, 0.35 (39%) in optB88-vdW and 0.16 (18%) in RPBE. On average rev-vdW-DF2 put the 7 from the gas 0.56 eV (77%) too low, the 5 splittings on the surface 0.29 eV (31%) too low and the 3 recombinations 0.28 eV (22%) too high. In rev-vdW-DF2, 29 differences between them of over 0.2 eV (0.87 on average) were 58% off, and 86% had the right sign. So rev-vdW-DF2 missed our pass mark (0.2 eV and 25%, with differences under 50% off and 85% right in sign). RPBE met it. Trends between faces are barely tested. No measured case had a halogen, a precursor or a large ligand, or was on Mo or a silicide.", "In all 26 whole reactions that were checked against tabulated enthalpies (of metal halides, carbonyls and RuO₄), all four methods put the way from the gaseous precursor to the film too far uphill, by a mean 1.6 to 1.9 eV a molecule (47% to 57% of the mean size). Their spread doesn't show this error, and how it's shared among the steps is unknown.", "That check is of clean faces. Among spectators only two values were checked, water's binding among O on Ru and CO's barrier to burning among O on Rh (with 0.44 of a layer, against the measured 0.5), and the mean absolute error was 0.18 eV (20% of the mean size) in rev-vdW-DF2, 0.33 (37%) in r²SCAN+rVV10, 0.18 (21%) in optB88-vdW and 0.27 (30%) in RPBE. These are too few for a pass.", "A lower arrangement may exist. A fragment that is no step's reactant has seldom had such a start.", "Of 161 random states and tops on covered faces, a search twice as long from another seed found one lower by over 0.1 eV for 29 (18%), by 1.12 eV at most, and only a higher one for 25. It found one for 1 of the 2 that had none.", "In 14 random cases with no spin in the narrower cells, VASP's r²SCAN+rVV10 gave the saddles' heights over their two ends within 0.008 eV of this program's on average (1.0% of their mean size), and 0.04 eV at worst."], "outcome": "The top is a saddle that was converged on DFT's forces, with a negative curvature along its mode. DFT relaxations from its two sides gave the structures before and after it. Those could stop at 0.05 eV/Å, so either may be a shelf and no true minimum.", "top_above_the_reactants_eV": {"covered": {"rev-vdW-DF2": 1.13, "r²SCAN+rVV10": 0.74, "optB88-vdW": 1.16, "RPBE": 2.91, "range": "2.17 eV, 146% of their mean size (0.42 eV without RPBE)"}, "clean": {"rev-vdW-DF2": 0.41, "r²SCAN+rVV10": 0.42, "optB88-vdW": 0.45, "RPBE": 0.64}}, "top_above_the_free_molecule_eV": {"covered": {"rev-vdW-DF2": 0.79, "r²SCAN+rVV10": 0.31, "optB88-vdW": 0.69, "RPBE": 3.08, "range": "2.77 eV, 228% of their mean size (0.48 eV without RPBE)", "signs": "agree"}, "clean": {"rev-vdW-DF2": -0.31, "r²SCAN+rVV10": -0.5, "optB88-vdW": -0.41, "RPBE": 0.7}}, "rise_of_the_top_from_the_clean_face_eV": {"rev-vdW-DF2": 1.11, "r²SCAN+rVV10": 0.81, "optB88-vdW": 1.1, "RPBE": 2.38, "range": "1.57 eV, 116% of their mean size (0.30 eV without RPBE)", "signs": "agree"}, "rates": {"about": "By transition-state theory, at kT/h over the highest in free energy of the top and the two sides, with no tunnelling, diffusion or count of equivalent paths. Where two fragments meet, a constant is per site, and is to be multiplied by both coverages. The adsorbate's atoms vibrate harmonically on a rigid slab, with imaginary modes and those under 50 cm⁻¹ raised to that, which understates the entropy of what is loosely bound. They leave out the layer's own vibrations and the entropy of its arrangements. The products apart have no energy here, so no rise to them is counted.", "°C": [200, 300, 400], "forward": {"rev-vdW-DF2_zero_point_change_to_the_top_eV": 0.0, "rev-vdW-DF2_prefactor_over_the_top_at_300_°C_per_s": "3.2e+10", "log10_rate_constant_per_s": {"rev-vdW-DF2": [-1.4, 0.6, 2.1], "r²SCAN+rVV10": [2.7, 4.0, 5.0], "optB88-vdW": [-1.8, 0.3, 1.8], "RPBE": [-20.5, -15.1, -11.3], "range": [23.2, 19.1, 16.3], "range_without_RPBE": [4.5, 3.7, 3.2]}}, "from_the_gas": {"about": "Of an ideal gas that is trapped at every collision, and then either leaves or takes this step, on 15 sites a nm². It assumes a free way to where the path begins, which may be a ready hole in the layer, so the real chance may be orders of magnitude lower.", "collisions_per_site_and_s_at_10_Pa": [4900.0, 4400.0, 4100.0], "log10_chance_per_collision_if_the_way_in_is_free": {"rev-vdW-DF2": [-14.6, -12.9, -11.7], "r²SCAN+rVV10": [-9.4, -8.7, -8.1], "optB88-vdW": [-13.5, -12.1, -11.0], "RPBE": [-39.0, -33.1, -28.9], "range": [29.6, 24.4, 20.8], "range_without_RPBE": [5.2, 4.2, 3.6]}}}, "in_rev-vdW-DF2": {"apart": {"TaF5*": "it lies clear of the slab; Ta to a spectator's H"}, "along_the_path": {"before": {"eV_against_the_top_on_the_structures_mesh": -0.11, "parting_Ta1–F6_Å": 2.17, "bonded": "Ta to 3 Si and 2 Ta; F to 1 Si (×2); F to 1 Ta"}, "top": {"eV_against_the_top_on_the_structures_mesh": 0.0, "parting_Ta1–F6_Å": 2.67, "bonded": "Ta to 3 Si and 2 Ta; F to 1 Si (×2); F to 1 Ta"}, "after": {"eV_against_the_top_on_the_structures_mesh": -0.12, "parting_Ta1–F6_Å": 3.36, "bonded": "Ta to 4 Si and 2 Ta; F to 1 Si (×2); F to 1 Ta"}}, "at_the_top": {"bonds_to_the_slab_Å": {"Ta1–Ta(s)": [2.9, 3.24], "Ta1–Si(s)": [2.97, 3.07, 3.09], "F3–Si(s)": [1.88], "F4–Ta(s)": [2.27], "F6–Si(s)": [1.69]}, "own_bonds_Å": {"Ta1–F2": 1.9, "Ta1–F3": 2.12, "Ta1–F4": 2.0, "Ta1–F5": 1.91}, "bader_charge_e": -1.63, "bader_charges_e": {"Ta1": 2.11, "F2": -0.66, "F3": -0.83, "F4": -0.73, "F5": -0.65, "F6": -0.87}, "work_function_eV": {"the_layer_alone": 3.4, "with_it": 3.61}, "wavenumbers_cm-1": "69i 75 88 106 119 153 174 197 243 276 279 312 346 350 464 535 573 604", "to_the_nearest_spectators_Å": ["F5–H(l) 2.15", "F3–H(l) 2.24", "F6–N(l) 2.55"], "structure_Å": "Ta1 0.00 0.00 0.94; F2 -0.45 1.43 2.10; F3 1.83 1.07 0.95; F4 1.49 -1.33 0.86; F5 -0.44 -1.21 2.35; F6 -2.56 -0.19 1.67; Ta(s) -1.25 -0.25 -1.67; Ta(s) 1.72 -1.42 -1.40; Si(s) -0.33 2.29 -0.92; Si(s) -0.69 -2.54 -0.64; Si(s) -2.95 0.47 0.16; Si(s) 2.62 1.16 -0.75; H(l) -0.32 -3.34 2.60; H(l) 1.71 3.03 2.02; N(l) -3.79 1.93 0.94"}}, "notes": ["TaF5* is bound differently on the clean face (Ta to 1 Si; F to 1 Ta), so the two faces' values are of unlike states.", "In RPBE the reactant lies above the free molecule at this structure, so barriers and rates from that state mean little there."], "run_times": ["a search for a fragment's layers with the learned potential PET-MAD (195 atoms): 5,855 s on 16 vCPUs (Intel Xeon).", "anneals by molecular dynamics, and relaxations with a learned potential, and not DFT (141 atoms): 106 s on one shared H100.", "relaxations with a learned potential, and not DFT (141 atoms): 1 s on one shared H100.", "rev-vdW-DF2 relaxation of a slab in our DFT code, 5 runs (141 atoms): 194 to 355 s each on 16 vCPUs (AMD EPYC, Intel Xeon).", "rev-vdW-DF2 single point on a slab in our DFT code, with a search for lower electronic states, 3 runs (141 to 147 atoms): 39 to 672 s each on 16 vCPUs (AMD EPYC).", "a search for a fragment's poses with the learned potential PET-MAD (93 atoms): 420 s on 16 vCPUs (AMD EPYC).", "a search for a step's saddles with the learned potential PET-MAD, 2 runs (93 to 147 atoms): 500 to 2,115 s each on 16 vCPUs (AMD EPYC).", "a search for a fragment's poses among spectators with the learned potential PET-MAD (147 atoms): 1,437 s on 16 vCPUs (Intel Xeon).", "rev-vdW-DF2 search for a saddle and its ends in our DFT code, with the learned potential PET-MAD choosing the steps (147 atoms): 3,908 s on 16 vCPUs (Intel Xeon).", "r²SCAN+rVV10 single point on a slab in our DFT code, with a search for lower electronic states, 2 runs (141 to 147 atoms): 370 to 760 s each on 16 vCPUs (AMD EPYC, Intel Xeon).", "optB88-vdW single point on a slab in our DFT code, with a search for lower electronic states, 2 runs (141 to 147 atoms): 96 to 107 s each on 16 vCPUs (AMD EPYC).", "RPBE single point on a slab in our DFT code, with a search for lower electronic states, 2 runs (141 to 147 atoms): 87 to 116 s each on 16 vCPUs (AMD EPYC, Intel Xeon).", "rev-vdW-DF2 force constants of an adsorbate by finite differences in our DFT code (147 atoms): 930 s on 16 vCPUs (AMD EPYC)."]}